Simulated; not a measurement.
{"material": "amorphous Hf₈₅Al₁₅ oxynitride with 15% N", "family": "amorphous high-κ oxides", "design": {"base": "Hf", "second": "Al", "second_percent": 15, "third": null, "third_percent": 0, "fourth": null, "fourth_percent": 0, "nitrogen": 15}, "nominal_atomic_percent": {"Al": 5.38, "Hf": 30.46, "N": 9.62, "O": 54.54}, "method": "One cell of this glass, which learned potentials quenched from the melt and DFT then relaxed. One cell's values scatter about the glass's. Springs kept the hot anions from pairing. So fast a quench leaves more disorder than a real glass has, and the composition may really crystallise or unmix. VASP then calculated the cells in r²SCAN+rVV10 at one k-point, without spin. A cell counts as relaxed if no force is over 0.15 eV/Å. A learned potential proposes how the ions follow a strain or a field, and directions in which it slides are pinned. That can leave one cell's modulus a fifth too high. The moduli are Voigt's averages, an upper bound. Neighbours are counted within 1.32 times the cation's usual distance to its three nearest anions, and their means are over the cations. The mean bond length averages each kind of bond's median. The formation energy is from the elements' crystals and molecules, whose runs had their own cutoff and k-meshes, with no correction. The electrons' responses are plain r²SCAN's. The spectrum is of independent electrons on a finer mesh, with the empty bands raised by HSE06's shift. Tauc's line is fitted where α is 30,000 to 200,000 per cm, and no gap is given where it ends well below the cells' lowest transitions. The index is at 633 nm, from ε∞ in a finite field, with that spectrum's dispersion.", "check_against_measurements": {"summary": "Against measurements on dense films and bulk glasses of oxides and oxynitrides, this method's mean error, and its root-mean-square error in a change, were: density 1% low and 5% (45 cases); Young's modulus 18% low and 21% (29 cases); index 1% high and 3% (34 cases); dielectric constant κ 3% low and 37% (76 cases); Tauc gap 13% low and 23% (31 cases, and 1 with no value). Over amorphous materials of all sorts, they were 1% high and 2% for 50 bond lengths, and 1% high and 13% for 53 coordination numbers. No formation energy or thermal conductivity was compared.", "properties": {"density": {"bar": "met", "least_change_taken_as_resolved": "12%"}, "Young's modulus": {"bar": "missed, with an error in a change of 21% (23% among films), against a bar of 11% and 64% for predicting no change", "least_change_taken_as_resolved": "26%"}, "refractive index": {"bar": "missed, with an error in a change of 4.1% among films, against a bar of 3.5% and 19% for predicting no change", "least_change_taken_as_resolved": "7%"}, "dielectric constant κ": {"bar": "missed, with an error in a change of 37% (45% among films), against a bar of 15% and 90% for predicting no change", "least_change_taken_as_resolved": "57%"}, "Tauc gap": {"bar": "missed, with an error in a change of 23%, against a bar of 9% and 39% for predicting no change", "least_change_taken_as_resolved": "26%"}, "mean bond length": {"bar": "missed, with an error in a change of 2.7% among films, against a bar of 2% and 22% for predicting no change", "least_change_taken_as_resolved": "4%"}, "mean coordination number": {"bar": "missed, with an error in a change of 13% (15% among films), against a bar of 10% and 69% for predicting no change", "least_change_taken_as_resolved": "17%"}}}, "atoms_in_the_cell": {"Al": 5, "Hf": 30, "N": 9, "O": 54}, "density_g_per_cm3": 8.807, "youngs_modulus_gpa": 141.315, "mean_coordination": 5.771, "mean_bond_length_angstrom": 2.071, "formation_energy_ev_per_atom": -3.347, "static_dielectric_constant": 17.704, "refractive_index": 2.135, "tauc_gap_ev": 4.271, "bulk_modulus_gpa": 107.727, "shear_modulus_gpa": 55.142, "electronic_dielectric_constant": 4.394, "hse06_gap_between_levels_at_gamma_ev": 4.342, "failures": [], "structure_from_the_learned_potential": {"cubic_cell_side_angstrom": 10.736, "positions_angstrom": {"Al": [[8.182, 4.783, 9.615], [7.326, 0.87, 6.392], [1.979, 6.478, 9.311], [2.356, 1.18, 3.692], [4.603, 5.624, 0.568]], "Hf": [[5.544, 1.834, 3.996], [9.396, 0.021, 9.334], [4.579, 7.983, 9.524], [1.509, 3.831, 6.088], [3.805, 6.781, 6.352], [2.217, 9.005, 1.648], [5.55, 6.493, 3.658], [9.129, 3.697, 6.907], [7.638, 8.178, 0.082], [1.776, 9.342, 7.312], [5.23, 10.364, 0.996], [10.096, 0.736, 5.053], [7.945, 3.963, 1.957], [7.533, 9.667, 3.543], [2.492, 5.883, 3.0], [9.577, 7.114, 8.419], [10.654, 6.191, 1.078], [4.077, 9.381, 4.177], [0.266, 3.474, 9.604], [0.387, 3.468, 3.075], [2.886, 2.857, 1.329], [3.548, 3.674, 8.852], [6.782, 8.634, 6.531], [10.184, 0.708, 1.631], [2.198, 0.336, 10.006], [9.963, 8.45, 5.491], [8.966, 5.904, 4.377], [6.68, 2.2, 9.608], [6.088, 4.283, 6.676], [4.343, 1.104, 6.926]], "N": [[1.447, 4.471, 1.549], [1.241, 1.793, 2.191], [1.333, 7.291, 2.029], [5.97, 8.503, 4.69], [5.823, 2.347, 6.053], [5.235, 5.611, 5.388], [9.583, 10.486, 3.392], [4.335, 5.521, 2.327], [7.48, 3.732, 8.246]], "O": [[4.153, 8.728, 2.181], [8.507, 7.359, 6.644], [8.696, 8.844, 9.068], [9.727, 5.04, 2.691], [2.266, 10.143, 3.335], [5.344, 0.02, 3.044], [2.992, 2.747, 7.031], [9.627, 4.51, 0.026], [0.944, 10.271, 0.676], [8.922, 10.291, 0.432], [1.966, 4.306, 4.172], [2.243, 5.581, 6.506], [7.175, 0.682, 4.553], [0.393, 6.925, 9.897], [7.882, 4.798, 5.727], [6.565, 3.053, 2.918], [9.051, 7.31, 1.136], [3.69, 2.323, 3.115], [2.754, 7.676, 8.249], [10.304, 4.144, 5.207], [0.228, 2.948, 7.627], [7.149, 3.893, 0.115], [3.712, 0.653, 5.04], [0.6, 10.409, 8.718], [9.339, 2.5, 2.372], [7.318, 5.65, 3.04], [1.817, 4.756, 9.03], [3.347, 6.521, 10.406], [6.404, 1.141, 0.495], [2.065, 2.412, 9.983], [10.707, 6.821, 4.748], [8.846, 1.838, 6.186], [8.474, 9.964, 6.113], [0.547, 10.056, 5.797], [3.254, 8.879, 6.04], [4.237, 3.935, 0.023], [3.477, 7.236, 4.278], [1.023, 1.912, 4.777], [5.943, 9.355, 10.057], [5.37, 7.714, 7.641], [4.649, 5.037, 7.977], [8.502, 7.929, 4.102], [3.596, 0.926, 0.7], [10.14, 1.743, 10.293], [3.275, 9.31, 10.515], [3.093, 10.715, 8.17], [0.261, 7.975, 7.249], [7.812, 0.941, 8.466], [5.79, 6.872, 0.048], [9.799, 5.069, 8.318], [7.961, 6.504, 9.521], [5.953, 10.483, 6.915], [6.877, 9.111, 1.759], [4.892, 2.074, 8.76]]}}, "structure_relaxed_by_dft": {"cubic_cell_side_angstrom": 10.69, "positions_angstrom": {"Al": [[8.113, 4.804, 9.585], [7.286, 0.892, 6.383], [1.957, 6.481, 9.313], [2.323, 1.168, 3.688], [4.579, 5.611, 0.58]], "Hf": [[5.534, 1.83, 3.99], [9.347, 0.035, 9.232], [4.573, 7.946, 9.479], [1.486, 3.771, 6.057], [3.794, 6.73, 6.367], [2.237, 8.956, 1.642], [5.504, 6.483, 3.614], [9.085, 3.684, 6.895], [7.648, 8.204, 0.04], [1.756, 9.317, 7.27], [5.211, 10.306, 0.996], [9.978, 0.724, 5.004], [7.917, 3.952, 1.94], [7.491, 9.629, 3.513], [2.444, 5.87, 3.047], [9.554, 7.087, 8.321], [10.58, 6.181, 1.091], [4.076, 9.347, 4.193], [0.248, 3.487, 9.599], [0.348, 3.447, 3.059], [2.891, 2.889, 1.349], [3.497, 3.672, 8.806], [6.819, 8.569, 6.506], [10.141, 0.676, 1.602], [2.213, 0.351, 9.981], [10.003, 8.416, 5.336], [8.887, 5.882, 4.383], [6.622, 2.215, 9.603], [6.045, 4.263, 6.662], [4.332, 1.072, 6.924]], "N": [[1.394, 4.465, 1.528], [1.231, 1.775, 2.173], [1.319, 7.264, 2.032], [5.983, 8.473, 4.672], [5.83, 2.312, 6.048], [5.219, 5.607, 5.357], [9.598, 10.345, 3.347], [4.265, 5.442, 2.335], [7.421, 3.739, 8.228]], "O": [[4.173, 8.667, 2.2], [8.532, 7.243, 6.5], [8.636, 8.827, 8.885], [9.652, 5.01, 2.684], [2.281, 10.091, 3.317], [5.382, 0.001, 3.071], [2.992, 2.722, 6.995], [9.529, 4.491, 0.06], [0.964, 10.216, 0.671], [8.905, 10.156, 0.36], [1.949, 4.236, 4.145], [2.222, 5.53, 6.472], [7.266, 0.735, 4.517], [0.355, 6.929, 9.851], [7.809, 4.721, 5.696], [6.524, 3.045, 2.896], [8.959, 7.266, 1.154], [3.68, 2.283, 3.117], [2.736, 7.657, 8.24], [10.233, 4.134, 5.196], [0.242, 2.945, 7.627], [7.066, 3.922, 0.123], [3.685, 0.649, 5.043], [0.607, 10.368, 8.684], [9.272, 2.44, 2.38], [7.261, 5.61, 3.048], [1.788, 4.765, 9.034], [3.319, 6.527, 10.403], [6.417, 1.131, 0.533], [2.048, 2.418, 9.96], [0.019, 6.756, 4.626], [8.835, 1.809, 6.268], [8.49, 9.898, 6.052], [0.564, 10.061, 5.757], [3.265, 8.836, 6.041], [4.222, 3.937, 0.003], [3.47, 7.214, 4.276], [0.982, 1.898, 4.767], [5.929, 9.337, 9.991], [5.38, 7.679, 7.607], [4.572, 5.071, 7.919], [8.474, 7.885, 4.039], [3.606, 0.952, 0.712], [10.058, 1.727, 10.248], [3.319, 9.303, 10.504], [3.1, 10.654, 8.162], [0.284, 7.93, 7.144], [7.719, 0.946, 8.438], [5.765, 6.856, 0.068], [9.745, 5.036, 8.322], [7.927, 6.526, 9.447], [5.945, 10.418, 6.849], [6.848, 9.078, 1.729], [4.846, 2.068, 8.746]]}}, "run_times": ["melt and quench on the learned potential PET-MAD-S 1.6 (with VASP's single points, to correct its pressure), 6 runs (98 to 103 atoms): 5,694 to 10,044 s each on 4 vCPUs (AMD EPYC).", "r²SCAN+rVV10 relaxation in VASP, 6 runs (98 to 103 atoms): 302 to 502 s each on 16 vCPUs (AMD EPYC, Intel Xeon).", "r²SCAN response to a field in VASP, 4 runs (98 to 103 atoms): 1,153 to 2,288 s each on 16 vCPUs (AMD EPYC, Intel Xeon).", "r²SCAN+rVV10 force constants in VASP, 4 runs (98 to 103 atoms): 561 to 811 s each on 16 vCPUs (AMD EPYC, Intel Xeon).", "r²SCAN+rVV10 elastic constants in VASP, 6 runs (98 to 103 atoms): 873 to 1,300 s each on 16 vCPUs (AMD EPYC, Intel Xeon).", "HSE06 levels in VASP, 4 runs (98 to 103 atoms): 159 to 264 s each on 16 vCPUs (AMD EPYC, Intel Xeon).", "r²SCAN optical spectrum in VASP, 4 runs (98 to 103 atoms): 486 to 862 s each on 16 vCPUs (AMD EPYC, Intel Xeon)."]}